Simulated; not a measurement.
{"formula": "DyPt2Si2", "space_group": "I4/mmm", "property": "optical response and colour of a metal", "method": {"name": "r²SCAN", "program": "our DFT code", "known_error": "In our tests on 21 metals, its reflectance near 633 nm missed the measured one by 4 percentage points in the median, but by 19 to 28 in copper, TiN and AuAl₂, and in an earlier test by 38 in VN."}, "notes": ["The spectrum is that of independent particles, without local fields or spin–orbit coupling. The free electrons' damping isn't calculated, but taken as 0.1 eV. The transitions between bands are smeared by 0.1 eV, and their lifetimes, which would smooth peaks and dips, are left out.", "A reflectance is a flat surface's at normal incidence, and the colour is that of its mirror reflection in daylight. They and ε are means over polarisations. The film is free-standing and has that mean ε, and the sunlight is AM1.5G. The sphere is far smaller than the wavelength, and a value for a range is a mean over photon energy.", "The 4f electrons of Dy are held in the core, so every transition from or to them is missing.", "The lowest plasmon is taken as the first energy at which ε₁ rises through zero with an ε₂ under 2, or under 5 if that zero is sharp. The strongest peak of energy loss can lie far higher. Over 8 eV ε₁ often grazes zero, so the plasmon can be many eV wide, and another zero could have counted. Its energy hasn't been tested against measurement.", "The remaining notes are on the crystal's structure and ground state.", "Dy is calculated as trivalent, with its 4f electrons held in the core, so their moment and levels are left out. Its PAW file is pslibrary's, regenerated with an added f projector that was set by agreement with VASP.", "The ground state's values with spin–orbit coupling are our DFT code's without it, plus the changes that VASP finds in r²SCAN, since our DFT code can't add it with our PAW files that hold 4f electrons in the core."], "caution": "The crystal's structure or ground state is in some doubt; see the notes after the results.", "values": {"unscreened_plasma_energy_of_free_electrons_eV": 5.25, "least_unscreened_plasma_energy_over_polarisations_eV": 4.82, "polarisation_of_plasmon_and_onset": "along c", "lowest_plasmon_eV": 15.77, "interband_onset_eV": null, "reflectance_percent": {"450 nm": 42, "550 nm": 50, "633 nm": 52, "650 nm": 54}, "permittivity_at_633_nm": {"ε1": -3.1, "ε2": 12}, "interband_ε2": {"0.5 eV": 42, "0.75 eV": 41, "1 eV": 29, "1.25 eV": 22, "1.5 eV": 19, "2 eV": 12, "3 eV": 11, "5 eV": 8.0}, "plasmonic_quality_−ε1/ε2_at_633_nm": 0.26, "colour_CIELAB": {"L*": 76, "a*": -2, "b*": 7, "C*": 7}, "sunlight_absorbed_by_an_opaque_piece_percent": 41, "daylight_through_a_10_nm_film_percent": 35, "width_of_hyperbolic_range_eV": 0.0, "absorption_of_a_small_sphere_in_water_um2_per_um3": {"400 to 700 nm": 22, "700 to 1350 nm": 5.8}, "mean_interband_ε2_from_800_to_2500_nm": 30}, "structure": {"cell": {"a": 4.163, "c": 9.819}, "sites": [["Dy", "2a", 0, 0, 0], ["Pt", "4d", 0, 0.5, 0.25], ["Si", "4e", 0, 0, 0.3818]], "relaxed_in": "r²SCAN", "starting_structure": "a calculated one from the Materials Project"}, "ground_state": {"method": "r²SCAN", "program": "our DFT code", "energy_above_hull_meV_per_atom": 72, "magnetic_order_without_4f_moments": "none"}, "notes_on_the_results": {"notes": ["The free electrons' plasma energy is 5.25 eV (4.8 across c and 6.0 along c). The plasmon is given for light polarised along c, where the crystal conducts best. That polarisation's ε₁ first rises through zero at 2.85 eV, but with an ε₂ of 5.2 that is too damped to count as a plasmon. The lowest zero that is sharp, or has little loss, is the plasmon at 15.77 eV.", "Up to 8 eV, the mean ε₂ of the transitions between bands has a local peak of 8.7 at 4.2 eV. For light polarised along c, the ε₂ of the transitions between bands is already over 1 at 0.3 eV, the lowest energy that is looked at, so no onset is given. A clear window, in which it stays under 1 just above the plasmon, is looked for only where the plasmon lies under 5 eV.", "At 633 nm, by axis, ε is −0.93 + 12i across c and −7.4 + 11i along c. Depending on the polarisation, it reflects 47% across c and 61% along c, a contrast of 14 points.", "The absorption of a small sphere of it in water has no strong, clear peak between 0.5 and 5 eV, but rises to 46 μm² per μm³ by 5 eV. The sphere's plasmon needs ε₁ near −3.5 and a small ε₂.", "From 2.00 eV to 2.84 eV, ε₁ is negative for one polarisation and positive for another, and that is the widest of several such stretches. But to count as hyperbolic it has to be larger in size than ε₂ in both, and no such range is 0.05 eV wide. Within that stretch it comes nearest at 2.25 eV, where ε is 2.7 + 14i across c and −6.4 + 8.9i along c.", "The remaining notes are on the crystal's structure and ground state.", "The crystal lies 72 meV per atom above another structure of this formula, one from the Materials Project in space group P4/nmm."]}, "run_times": {"this_property": ["Our DFT code, r²SCAN single point with independent-particle optics (5 atoms, 864 k-points, 70 bands, k·p interpolation between the k-points): 50 s on 4 vCPUs (AMD EPYC)."]}}